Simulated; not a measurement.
{"title": "Diffusion of Fe through W₂C, by W vacancies", "series": ["Fe in conducting carbides, on a metal's site", "Guests in W₂C, on the W site"], "method": "Plane-wave PAW DFT in our DFT code, in a neutral periodic cell of the ideal crystal, of fixed size, at 0 K, with no zero-point energy or spin–orbit coupling. The learned potential PET-OMat-S 1.0 proposed starting structures, and gives none of the values. r²SCAN relaxed them with quicker settings: a 2×2×2 k-mesh, a smearing of 0.2 eV, coarser grids, larger cores for a host's late metals, and plane waves that fade out around 390 eV. r²SCAN's energies are single points at those structures, on a 6×6×6 mesh (interpolated from a coarser one) with that cutoff at 510 eV and a search for lower electronic and magnetic states, and are extrapolated from a smearing of 0.1 eV to none. PBEsol, RPBE and optB86b-vdW gave single points on the coarse mesh, with spin only where r²SCAN has moments and with those structures stretched to each one's own lattice, and take r²SCAN's correction for the mesh.", "search": "The potential found 25 forms and tried 94 paths between them. r²SCAN then made 20 relaxations, screened the saddles that could matter by single points, and made 11 climbing-image elastic bands, from bent starts. No saddle's vibrations were calculated. The search allows one vacancy, within 5.3 Å of the guest, and at most one host atom on a wrong site, so it leaves out clusters of vacancies. This is diffusion through the perfect lattice, while in a real film grain boundaries are often much faster.", "definitions": "The migration barrier is the highest saddle of the lowest path found on which the guest can travel without end, over the defect's lowest form. The pair has to travel as a whole, so the vacancy must also get round the guest, or leave it and come back. A binding energy is positive where the two attract. The activation energies are the highest saddle over the lone guest on its site, with and without the cost of making the vacancy, and hold at low temperature while few guests are paired. But where a vacancy costs less than the binding energy, most guests on these sites are paired in equilibrium, so the one with equilibrium vacancies counts from the pair, and equals the migration barrier. Clusters aren't allowed for. A guest that prefers another sort of site has to pay that difference too. A removed host atom goes to a reservoir at either of two limits. Each is where the host meets that pure element (body-centred cubic W; diamond) or, if that comes first, where the other element's vacancies cost nothing. Each method has its own limits, which are named as in r²SCAN. These are outer bounds, which ignore antisites, the host's other compounds and any that the guest would form. A relaxation volume is by how much the defect would swell the crystal at a fixed shape (which the bulk modulus also assumes), and directions are on the conventional cell's three axes.", "known_errors": "Against measurements, the main method's activation energies with equilibrium vacancies, taken at a pure element's chemical potential or midway between the two and not at these records' narrower limits, were 51% off on average (2.25 eV, and at worst 101% too high, for Mo in MoSi₂) for 10 cases in TiC, ZrC, NbC, NiAl, MoSi₂, TiSi₂, CoSi₂ and TiN, and 9 were too high. That misses our mark for the values. The other functionals erred alike. The cell's size and the search's limits explain a part. The rest, which wasn't tested, is probably that real samples are off stoichiometry, and diffuse by clusters of defects or along boundaries. So diffusion in a real film may be many decades faster. The barrier wasn't checked apart from the other terms. In tests, a final mesh 1.6 times as dense moved 9 barriers by 0.01 eV on average (0.4% of their size, and 0.03 eV at most), and 21 vacancies' formation energies by 0.03 eV on average (1.4% of their size, and 0.13 eV at most). Cells of twice the size moved 14 barriers by 0.09 eV on average (3.0% of their size, and 0.39 eV at most), and 12 vacancies' formation energies by 0.07 eV on average (2.3% of their size, and 0.29 eV at most). VASP in our DFT code's place moved 7 barriers by 0.01 eV on average (0.3% of their size, and 0.02 eV at most), and 4 vacancies' formation energies by 0.01 eV on average (0.3% of their size, and 0.02 eV at most). The search can miss a lower path or form. Of 53 routes that a test searched again, twice as hard and with other potentials, 4 ended with a saddle or a resting form over 0.1 eV lower, and 2 with one that much higher, by up to 23% of the barrier. Binding energies are less sure in proportion. The denser mesh moved 7 of them by 0.03 eV on average (9% of their size, and 0.06 eV at most), and the larger cells moved 10 by 0.04 eV (10%, and 0.14 eV at most).", "host": {"name": "W₂C", "structure": "ε-Fe₂N type, a hexagonal metal with half its octahedral holes filled", "space_group": "P-31m (162)", "r²SCAN lattice constants, Å": [5.226, 5.226, 4.745], "r²SCAN bulk modulus, GPa": 352, "supercell": "108 sites, at least 11.48 Å from their images", "formation energy, eV per atom": {"r²SCAN": -0.03, "PBEsol": -0.08, "RPBE": -0.05, "optB86b-vdW": -0.07}, "r²SCAN mean Bader charges, e": {"W": 0.89, "C": -1.78}, "r²SCAN chemical potentials, in eV from the pure elements'": {"W-rich": {"W": 0.0, "C": -0.08}, "C-rich": {"W": -0.04, "C": 0.0}}}, "values": {"migration barrier, eV": {"r²SCAN": 2.65, "PBEsol": 2.81, "RPBE": 2.66, "optB86b-vdW": 2.63}, "vacancy's formation energy, eV": {"against pure W": {"r²SCAN": 1.42, "PBEsol": 1.89, "RPBE": 1.4, "optB86b-vdW": 1.72}, "W-rich": {"r²SCAN": 1.42, "PBEsol": 1.87, "RPBE": 1.37, "optB86b-vdW": 1.7}, "C-rich": {"r²SCAN": 1.38, "PBEsol": 1.76, "RPBE": 1.32, "optB86b-vdW": 1.63}}, "activation energy with equilibrium vacancies, eV": {"W-rich": {"r²SCAN": 3.92, "PBEsol": 4.36, "RPBE": 3.79, "optB86b-vdW": 4.06}, "C-rich": {"r²SCAN": 3.88, "PBEsol": 4.25, "RPBE": 3.74, "optB86b-vdW": 3.98}}, "binding energy of the lowest pair, eV": {"r²SCAN": 0.15, "PBEsol": 0.32, "RPBE": 0.23, "optB86b-vdW": 0.27}, "activation energy at a fixed concentration of vacancies, eV": {"r²SCAN": 2.5, "PBEsol": 2.49, "RPBE": 2.42, "optB86b-vdW": 2.36}, "r²SCAN binding energy of a pair 4.75 Å apart, partly with the quicker settings, eV": 0.01, "the path's highest hop that moves the guest": {"in which": "the guest moves 3.06 Å", "its top over the lowest pair, eV": {"r²SCAN": 1.47, "PBEsol": 1.87, "RPBE": 1.65, "optB86b-vdW": 1.73}}, "directions": "That barrier is for travel along [0 0 1] or any equivalent. A vacancy that goes further than 5.3 Å from the guest wasn't tried, and might open more directions at that barrier.", "migration barrier in all three dimensions (an upper bound), eV": {"r²SCAN": 2.77, "PBEsol": 2.81, "RPBE": 2.72, "optB86b-vdW": 2.67}, "agreement": "r²SCAN, PBEsol, RPBE and optB86b-vdW put the migration barrier from 2.63 to 2.81 eV, a spread of 7% of r²SCAN's value."}, "rates": {"about": "Each is log₁₀ of a rate in s⁻¹, as ν exp(−E/kT) with that functional's energy. ν is 2.6 THz, the frequency in a sine-shaped well of the limiting hop's r²SCAN height, length and mass. That leaves out the entropy and the number of equivalent hops, which can add two or more decades, and an error of 0.1 eV is 0.75 decades at 400 °C.", "one pair's passages over the highest saddle": {"100 °C": {"r²SCAN": -23.4, "PBEsol": -25.5, "RPBE": -23.5, "optB86b-vdW": -23.1}, "400 °C": {"r²SCAN": -7.4, "PBEsol": -8.6, "RPBE": -7.5, "optB86b-vdW": -7.3}, "800 °C": {"r²SCAN": -0.0, "PBEsol": -0.8, "RPBE": -0.1, "optB86b-vdW": 0.1}}}, "the lowest form, in r²SCAN": {"form": "The guest is on a site of W, 0.2 Å from its centre. Empty site: W (3.1 Å from the guest).", "guest's nearest atoms' distances, Å": {"C": [1.99, 2.03, 2.03]}, "guest's Bader charge, e": 0.66, "guest's Bader volume, Å³": 11.3, "guest's moment, μB": 2.5, "relaxation volume, Å³": -6.8, "guest's moment in the other methods, μB": {"PBEsol": 1.39, "RPBE": 1.86, "optB86b-vdW": 1.56}, "atoms around the guest (x y z from it, Å)": "C -0.75 -1.30 1.32; C 1.77 0.11 -0.99; C -0.79 1.59 -0.99; W -1.69 0.15 -2.26; W 0.97 -1.39 -2.26; W 0.92 1.60 -2.20; W 0.04 -2.90 0.17; W -2.53 -1.41 0.17; W 2.65 -1.37 0.18; W -2.52 1.61 0.18; W -1.69 0.16 2.50; W 0.98 -1.38 2.50; W 0.09 3.12 0.19; W 2.66 1.63 0.18"}, "the highest saddle, in r²SCAN": {"on a hop in which": "an atom of W moves 3.05 Å", "that atom's nearest atoms' distances, Å": {"C": [2.04, 2.09, 2.42], "Fe": [2.55]}, "guest's nearest atoms' distances, Å": {"C": [2.02, 2.05, 2.19], "W": [2.55]}, "guest's Bader charge, e": 0.53, "guest's Bader volume, Å³": 10.2, "guest's moment, μB": 2.55, "relaxation volume, Å³": -6.2, "atoms around the guest (x y z from it, Å)": "C 1.55 -0.22 -1.27; C -1.05 1.17 -1.32; C -1.05 -1.71 0.89; W -2.02 -1.30 -0.85; W 0.73 1.37 2.27; W 2.46 1.31 -0.12; W -0.21 2.80 -0.12; W 0.66 -1.70 2.18; W -1.93 -0.27 2.11; W 0.71 1.32 -2.46; W 2.47 -1.72 -0.14; W 0.62 -1.67 -2.45; W -2.82 1.36 -0.25; W -0.12 -3.34 -0.05; C 1.57 2.83 1.02"}, "path": {"about": "Energies here are r²SCAN's with the quicker settings, over form A, which is the lowest with the final ones. These hops can be repeated without end, and each round advances the guest by 4.75 Å along [0 0 1] on average.", "forms": {"A": {"energy, eV": 0.0, "form": "The guest is on a site of W, 0.2 Å from its centre. Empty site: W (3.1 Å from the guest)."}, "B": {"energy, eV": 0.12, "form": "The guest is on a site of W, 0.08 Å from its centre. Empty site: W (4.2 Å from the guest)."}, "C": {"energy, eV": 0.27, "form": "The guest is on a site of W, 0.13 Å from its centre. Empty site: W (3.1 Å from the guest)."}, "D": {"energy, eV": 0.36, "form": "The guest is on a site of W, 0.16 Å from its centre. Empty site: W (3.0 Å from the guest)."}, "E": {"energy, eV": 0.4, "form": "The guest is on a site of W, 0.14 Å from its centre. Empty site: W (2.8 Å from the guest)."}}, "hops": [{"from": "B", "to": "C", "in which": "an atom of W moves 2.78 Å", "top, eV": 2.21}, {"from": "C", "to": "D", "in which": "an atom of W moves 3.05 Å", "top, eV": 2.63}, {"from": "D", "to": "D", "in which": "the guest moves 3.06 Å", "top, eV": 1.45}, {"from": "D", "to": "C", "in which": "an atom of W moves 3.05 Å", "top, eV": 2.63}, {"from": "C", "to": "E", "in which": "an atom of W moves 2.77 Å", "top, eV": 2.43}, {"from": "E", "to": "E", "in which": "the guest moves 2.65 Å", "top, eV": 0.84}, {"from": "E", "to": "C", "in which": "an atom of W moves 2.77 Å", "top, eV": 2.43}, {"from": "C", "to": "B", "in which": "an atom of W moves 2.78 Å", "top, eV": 2.21}]}, "run_times": ["r²SCAN relaxation of the perfect supercell, in our DFT code (108 atoms): 67 s on 16 vCPUs (AMD EPYC).", "r²SCAN single points at the full cutoff, on the fine mesh with a search for lower electronic states, and on the coarse mesh, in our DFT code, 2 runs (107 to 108 atoms): 621 to 672 s each on 32 vCPUs (AMD EPYC).", "single points in PBEsol, RPBE, optB86b-vdW, in our DFT code, 2 runs (107 to 108 atoms): 160 to 167 s each on 8 vCPUs (AMD EPYC).", "relaxations of a reference crystal or molecule in each functional, in our DFT code, 8 runs (1 to 9 atoms): 5 to 92 s each on 8 vCPUs (AMD EPYC).", "a search for forms and paths with the learned potential PET-OMat-S 1.0, which only proposes structures (107 atoms): 805 s on 8 vCPUs (AMD EPYC).", "a stretch of the search for the lowest path, which is many r²SCAN relaxations and elastic bands, in our DFT code (107 atoms): 554 s on one H100.", "r²SCAN single points at the full cutoff, on the fine mesh with a search for lower electronic states, and on the coarse mesh, in our DFT code, 7 runs (107 to 108 atoms): 31 to 45 s each on one H100.", "single points in PBEsol, RPBE, optB86b-vdW, in our DFT code, 2 runs (107 to 108 atoms): 24 to 124 s each on one H100.", "a search for single sites' forms with the learned potential PET-OMat-S 1.0, which only proposes structures, 2 runs (107 to 108 atoms): 91 to 412 s each on 4 vCPUs (AMD EPYC).", "r²SCAN relaxations of one site, in our DFT code, 2 runs (107 to 108 atoms): 334 to 577 s each on 8 vCPUs (AMD EPYC, Intel Xeon 6975P-C)."]}